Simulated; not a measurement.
{"formula": "TiNb6V", "space_group": "Cmmm", "property": "orbital make-up of the electronic states", "method": {"name": "r²SCAN, with Löwdin's projections of the states", "program": "our DFT code", "known_error": "In our tests on 61 crystals, our DFT code and VASP agreed within 0.05 eV on a centre and 1 point on a share nine times in ten, but another choice of orbitals often changes a share by 10 to 60% of itself, and typically moves a centre by 0.1 eV, or by 0.3 for an early metal's d and 0.7 for a metal's p."}, "notes": ["Our DFT code projects the states on free atoms' orbitals, made orthogonal by Löwdin's method, and our own script averages over energy, so counts and shares are approximate.", "A shell's centre is the mean energy of the middle 80% of its filled states, over all its element's atoms, and its marks are the means around their 10% and 90% points. Its count includes its share of the bonds, so a formally empty shell has one too.", "Energies are from the Fermi level, and states are counted down to −17 eV. A shell may have gaps between its marks, so its centre is a mean and needn't be a level. Weight in a distant band can pull a mark far out, and the centre too.", "Densities of states are of both spins, and are converged to about 5%, except beside narrow peaks and in dips. Those at the Fermi level are averaged over about 0.1 eV, so beside a steep edge they take in its tail.", "The rest of the states lies in shells that aren't named, such as most elements' outer s, or in no orbital, as between the atoms. Most metals' empty p shells aren't projected on, so their neighbours' counts and shares take in part of that weight.", "The remaining notes are on the crystal's structure and ground state.", "r²SCAN can give a metal moments that are too large, or that the real one lacks, and can choose the wrong order."], "structure": {"cell": {"a": 6.576, "b": 9.335, "c": 4.567}, "sites": [["Ti", "2a", 0, 0, 0], ["Nb", "4e", 0.25, 0.25, 0], ["Nb", "4h", 0.2589, 0, 0.5], ["Nb", "4j", 0, 0.2472, 0.5], ["V", "2b", 0.5, 0, 0]], "relaxed_in": "r²SCAN", "starting_structure": "a calculated one from the Alexandria database"}, "values": {"filled_shells": {"Ti 3d": {"electrons_per_atom": 2.8, "centre_eV": -1.33, "lower_mark_eV": -3.0, "upper_mark_eV": -0.2}, "Nb 4d": {"electrons_per_atom": 4.3, "centre_eV": -1.73, "lower_mark_eV": -3.3, "upper_mark_eV": -0.4}, "V 3d": {"electrons_per_atom": 3.8, "centre_eV": -1.47, "lower_mark_eV": -2.9, "upper_mark_eV": -0.4}}, "states_at_the_fermi_level_per_eV_per_atom": 1.15, "mean_states_per_eV_per_atom_in_ranges_from_the_fermi_level": {"−1.5 to 0 eV": 1.44, "−0.3 to 0 eV": 1.26, "0 to 0.3 eV": 1.22, "0 to 1.5 eV": 0.78}, "shares_at_the_fermi_level_percent": {"Nb 4d": 60, "Ti 3d": 14, "V 3d": 11, "the rest": 15}, "states_at_the_fermi_level_per_eV_per_atom_of_its_element": {"Ti 3d": 1.31, "Nb 4d": 0.91, "V 3d": 0.98}}, "ground_state": {"method": "r²SCAN", "program": "our DFT code", "energy_above_hull_meV_per_atom": 43, "magnetic_order": "ferrimagnetic"}, "notes_on_the_results": {"notes": ["Within 1.5 eV of the Fermi level the density of states, per eV and atom and averaged over about 0.1 eV, is highest (1.70) at −1.35 eV. It stays above half of that from −1.83 to +0.62 eV, which reaches beyond those 1.5 eV. Within 1.5 eV of the Fermi level it is lowest (0.39) at +1.00 eV."]}, "run_times": {"this_property": ["Our DFT code, r²SCAN single point with density of states (8 atoms, 392 k-points, 2,160-point k-mesh for the density of states, spin-polarised): 58 s on 16 vCPUs (AMD EPYC)."]}}